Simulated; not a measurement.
{"fragment": "Ru(tmm)(CO)2", "formula": "RuC6H6O2", "abbreviations": {"tmm": "trimethylenemethane, C4H6"}, "face": "CsCl-type RuSi(110)", "about": "Part of a network of reactions for the thermal atomic layer deposition of RuSi on itself. The slab was cut from the crystal at rev-vdW-DF2's lattice (a = 2.931 Å), and is 6.3 Å thick, with its lowest 50% of atoms held and Ru and Si outermost. In rev-vdW-DF2 it had the lowest surface energy of 8 endings of 5 low-index faces that aren't polar, each in its smallest cell, at chemical potentials midway between those of the film's equilibria with its two neighbouring solids. In rev-vdW-DF2's tests of this slab with Cl, CO and an adatom, a finer k-mesh than the energies' moved an energy of adsorption by up to 0.03 eV (1.5%), a wider cell (where the site was the same) by 0.02 eV (1.1%), and more held layers by 0.04 eV (2.2%), where the percentages are of those energies' mean size. The film is taken to be this form of the crystal, though it may grow in another, or be amorphous.", "method": "Plane-wave PAW DFT. rev-vdW-DF2 made the structures and vibrations, from starts that learned potentials proposed, and r²SCAN+rVV10, optB88-vdW and RPBE are single points on those structures. optB88-vdW is close kin to rev-vdW-DF2, so their agreement shows little, and RPBE has no dispersion, so it binds large fragments too weakly. A star marks what is adsorbed. Each fragment is alone in its cell on a clean face, where a film that grows is crowded and rough. Energies are electronic, with no zero-point energy unless they say so. The slab is Ru32Si32, with its lowest 32 atoms held, in a cell of 0.97 nm² by 25 Å, with a dipole correction. Its k-mesh is 2×2 shifted for structures and 3×3 for energies, which are extrapolated from a Gaussian smearing of 0.2 eV. Each energy had a search for lower electronic states. rev-vdW-DF2's also tested for a magnet, and the other methods have spin only where it found one. Free molecules and solids were relaxed in rev-vdW-DF2 too, in cells and meshes of their own, and each method has one cutoff for them and the slab. Atoms count as bonded within 1.22 times the sum of their covalent radii plus 0.1 Å, and hollows of different stacking aren't told apart. Wavenumbers are with the slab held still, so by the reduced mass the stretch of a bond to one of its atoms is too low, by up to about half where that atom is much the lighter.", "search": "The learned potential PET-MAD relaxed 112 starts, which were made by docking it at random sites. It then tried 96 changes to the lowest. Another learned potential relaxed 144 more starts. DFT relaxed 5 of the proposed structures.", "known_errors": ["Against 9 binding energies of H, O and small molecules on Ru, Rh and Ir, derived from measurements, the mean absolute error was 0.33 eV (29% of the mean size) in rev-vdW-DF2, 0.49 (43%) in r²SCAN+rVV10, 0.33 (29%) in optB88-vdW and 0.29 (25%) in RPBE. In rev-vdW-DF2, all of them were too strong. RPBE's error is mostly that of NH₃ and two alkanes, which it binds too weakly or not at all. In rev-vdW-DF2, 7 differences between them of over 0.2 eV (0.61 on average) were 25% off, and 100% had the right sign. So rev-vdW-DF2 missed our pass mark (0.2 eV and 25%, with differences under 50% off and 85% right in sign). Trends between faces are barely tested. No measured case had a halogen, a precursor or a large ligand, or was on Mo or a compound.", "In all 26 whole reactions that were checked against tabulated enthalpies (of metal halides, carbonyls and RuO₄), all four methods put the way from the gaseous precursor to the film too far uphill, by a mean 1.6 to 1.9 eV a molecule (47% to 57% of the mean size). Their spread doesn't show this error, and how it's shared among the steps is unknown.", "A random 75 early fragments were searched again, about three times as hard and from another seed. In rev-vdW-DF2 that found a state over 0.1 eV lower (3% of a mean formation energy) in 6 of them, by at most 0.8 eV. The larger ones among them had had about 50 to 65 starts on PET-MAD, where later ones have 112."], "first_starts_that_became_something_else_on_PET-MAD": {"Ru(tmm)(CO)* + CO*": 1}, "formation_energy_eV": {"reaction": "Ru(solid) + 6 CH4(g) + 2 H2O(g) → Ru(tmm)(CO)2* + 11 H2(g)", "rev-vdW-DF2": 6.42, "r²SCAN+rVV10": 7.25, "optB88-vdW": 6.24, "RPBE": 8.57, "range": "2.33 eV, 33% of their mean size (1.01 eV without RPBE)", "signs": "agree"}, "in_rev-vdW-DF2": {"bonded": "Ru to 2 Ru and 1 Si; C to 1 Ru (×3)", "bonds_to_the_slab_Å": {"Ru1–Si(s)": [2.3], "Ru1–Ru(s)": [2.79, 2.87], "C2–Ru(s)": [2.26], "C12–Ru(s)": [2.14], "C14–Ru(s)": [2.07]}, "own_bonds_Å": {"Ru1–C5": 2.23, "C2–C5": 1.49, "Ru1–C6": 2.18, "C5–C6": 1.42, "Ru1–C9": 2.21, "C5–C9": 1.43, "Ru1–C12": 1.99, "C12–O13": 1.18, "Ru1–C14": 2.01, "C14–O15": 1.18}, "bader_charge_e": -0.82, "bader_charges_e": {"Ru1": 0.21, "C2": -0.16, "C5": -0.04, "C6": -0.16, "C9": -0.17, "C12": 0.74, "O13": -1.1, "C14": 0.74, "O15": -1.1}, "work_function_eV": {"clean": 5.14, "with_it": 5.04}, "d_band_centre_of_the_bonded_atoms_when_clean_eV": -1.33, "largest_move_of_a_slab_atom_Å": 0.18, "wavenumbers_cm-1": "55 73 77 97 98 123 170 186 207 224 334 345 364 375 386 401 411 449 453 466 495 641 649 690 736 831 871 914 945 987 1053 1086 1306 1332 1408 1437 1450 1782 1807 2972 3010 3015 3028 3095 3097", "poses_and_their_eV_above_it_on_the_structures_mesh": [["Ru to 2 Ru and 1 Si; C to 1 Ru (×3)", 0.0], ["Ru to 2 Ru and 2 Si; C to 1 Ru (×4)", 0.17], ["Ru to 2 Ru and 2 Si; C to 1 Ru (×2)", 0.29], ["Ru to 2 Ru and 2 Si; C to 1 Ru (×2)", 0.39], ["Ru to 1 Ru and 1 Si; C to 1 Ru (×3)", 0.4]], "structure_Å": "Ru1 0.00 0.00 2.00; C2 -1.86 2.67 2.22; H3 -1.44 3.64 2.53; H4 -2.93 2.67 2.43; C5 -1.20 1.59 3.00; C6 0.17 1.68 3.38; H7 0.75 2.57 3.10; H8 0.52 1.14 4.26; C9 -1.78 0.31 3.27; H10 -2.78 0.08 2.90; H11 -1.50 -0.21 4.19; C12 -0.11 -1.98 2.13; O13 -0.16 -2.77 3.01; C14 2.01 0.11 2.03; O15 2.79 0.05 2.92; Si(s) -0.85 0.42 -0.10; Ru(s) 1.89 0.30 -0.02; Ru(s) 0.14 -2.07 0.01; Ru(s) -1.65 2.76 -0.03"}, "run_times": ["a search for a fragment's poses with the learned potential PET-MAD (79 atoms): 662 s on 16 vCPUs (AMD EPYC).", "relaxations with a learned potential, and not DFT (79 atoms): 40 s on one shared H100.", "rev-vdW-DF2 relaxation of a slab, 6 runs (64 to 79 atoms): 22 to 266 s each on 16 vCPUs (AMD EPYC).", "rev-vdW-DF2 single point on a slab, with a search for lower electronic states, 3 runs (64 to 79 atoms): 13 to 224 s each on 16 vCPUs (AMD EPYC).", "r²SCAN+rVV10 single point on a slab, with a search for lower electronic states, 2 runs (64 to 79 atoms): 79 to 166 s each on 16 vCPUs (AMD EPYC).", "optB88-vdW single point on a slab, with a search for lower electronic states, 2 runs (64 to 79 atoms): 22 to 31 s each on 16 vCPUs (AMD EPYC).", "RPBE single point on a slab, with a search for lower electronic states, 2 runs (64 to 79 atoms): 19 to 29 s each on 16 vCPUs (AMD EPYC).", "rev-vdW-DF2 force constants of an adsorbate by finite differences in the DFT code, 3 runs (79 atoms): 312 to 599 s each on 16 vCPUs (AMD EPYC)."]}